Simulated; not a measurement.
{"formula": "Ta6Mo3Fe", "space_group": "P2_1/m", "property": "relaxed structure and formation energy", "method": {"name": "r²SCAN", "program": "dft", "known_error": "On magnetic metals in our tests, it missed measured formation enthalpies by 0.08 eV per atom and volumes by 2% on average. Its competing phases and elements may have used any of our builds. Put on one zero, their energies agreed within 0.13 meV per atom in nine of ten, but about one magnetic run in fifty ended in another state."}, "notes": ["A learned potential took the relaxation's first steps, and DFT finished it. No distortion of lower symmetry was looked for, except any that an order of spins or orbitals brings, so the crystal may be unstable against one.", "The values with spin–orbit coupling rest on a further run, with no atom moved and the spins started along c. All the others leave it out.", "The hull is built from a list of measured and predicted phases of these elements, in the same method. Most of those were relaxed by a learned potential and then loosely by DFT, which in a few left the potential's cell as it was.", "In our tests the cohesive energies of 22 transition metals missed by 0.4 eV per atom on average, and a compound carries its elements' errors in proportion.", "The states at the Fermi level are averaged over about 0.1 eV.", "A label such as Ta1 counts that element's sites, in the structure's order.", "The formation energy is relative to bcc Ta, bcc Mo and ferromagnetic bcc Fe.", "Our list of phases has no other structure of this formula, so none was compared.", "r²SCAN puts the magnetic metals Cr, Fe and Co too low in energy beside many of their compounds, so one that has been made can seem unstable, most of all where that element is among its competing phases. In our tests, the formation energies of CoSb, Co₂P, Zr₂Co, HfCo₂, FeGe, FeSi and Cr₃Si lay about 0.1 to 0.2 eV per atom above measured ones, but those of Pt's alloys with Cr or Fe (CrPt₃, FePt, FePt₃ and Fe₃Pt) lay about as far below.", "r²SCAN can give a metal moments that are too large, or that the real one lacks, and can choose the wrong order."], "structure": {"cell": {"a": 7.833, "b": 4.552, "c": 9.633, "beta": 106.17}, "sites": [["Ta", "2e", 0.0434, 0.25, 0.3982], ["Ta", "2e", 0.2578, 0.25, 0.9972], ["Ta", "2e", 0.3492, 0.25, 0.2975], ["Ta", "2e", 0.4463, 0.25, 0.6041], ["Ta", "2e", 0.6474, 0.25, 0.1912], ["Ta", "2e", 0.8564, 0.25, 0.8062], ["Mo", "2e", 0.1543, 0.25, 0.7028], ["Mo", "2e", 0.7459, 0.25, 0.5003], ["Mo", "2e", 0.9487, 0.25, 0.0993], ["Fe", "2e", 0.5519, 0.25, 0.8991]], "relaxed_in": "r²SCAN", "before_relaxation": {"source": "a calculated one from the Alexandria database", "space_group": "P2_1/m", "cell": {"a": 7.881, "b": 4.559, "c": 9.653, "beta": 105.96}, "sites": [["Ta", "2e", 0.0441, 0.25, 0.398], ["Ta", "2e", 0.2586, 0.25, 0.997], ["Ta", "2e", 0.3501, 0.25, 0.297], ["Ta", "2e", 0.4463, 0.25, 0.6046], ["Ta", "2e", 0.6474, 0.25, 0.1906], ["Ta", "2e", 0.8547, 0.25, 0.8064], ["Mo", "2e", 0.1538, 0.25, 0.7031], ["Mo", "2e", 0.746, 0.25, 0.5001], ["Mo", "2e", 0.9492, 0.25, 0.0994], ["Fe", "2e", 0.5493, 0.25, 0.9031]]}}, "values": {"formation_energy_eV_per_atom": -0.094, "energy_above_hull_meV_per_atom": 60, "cohesive_energy_eV_per_atom": 7.02, "band_gap_eV": 0.0, "states_at_fermi_level_per_eV_per_atom": 0.64, "unenhanced_sommerfeld_coefficient_mJ_per_K2_per_mol_of_atoms": 1.51, "density_g_per_cm3": 14.39, "volume_Å3_per_atom": 16.49, "magnetic_order": "antiferromagnetic", "kind_of_order_is_decided_in_this_method": true, "net_moment_μB_per_formula_unit": 0.0, "formation_energy_with_spin_orbit_eV_per_atom": -0.1, "band_gap_with_spin_orbit_eV": 0.0, "states_at_fermi_level_with_spin_orbit_per_eV_per_atom": 0.63, "dimensions_of_bonding": 3, "is_polar": false, "nearest_neighbours_Å": {"Ta–Fe": 2.7, "Ta–Mo": 2.71, "Ta–Ta": 2.78}, "neighbours": {"Ta1": "7 Mo (4 at 2.77 and 3 at 2.82 Å) and 7 Ta (1 at 2.82 and 6 at 3.19 to 3.25 Å)", "Ta2 and Ta5": "3 Fe at 2.70 to 2.76 Å, 4 Mo at 2.72 to 2.86 Å and 7 Ta at 2.78 to 3.24 Å", "Ta3": "8 Ta at 2.78 to 2.84 Å, 4 Mo (1 at 3.18, 1 at 3.19 and 2 at 3.21 Å) and 2 Fe at 3.19 Å", "Ta4": "4 Mo (1 at 2.71, 2 at 2.76 and 1 at 2.80 Å), 1 Fe at 2.73 Å and 9 Ta (3 at 2.79 to 2.84 and 6 at 3.23 to 3.29 Å)", "Ta6": "5 Mo at 2.71 to 2.83 Å, 1 Fe at 2.77 Å and 8 Ta (2 at 2.81 and 6 at 3.17 to 3.26 Å)", "Mo1": "8 Ta at 2.71 to 2.82 Å, 1 Fe at 3.16 Å and 5 Mo (2 at 3.21, 2 at 3.24 and 1 at 3.25 Å)", "Mo2": "11 Ta at 2.76 to 3.21 Å and 3 Mo (2 at 3.24 and 1 at 3.25 Å)", "Mo3": "9 Ta at 2.71 to 3.19 Å, 1 Fe at 3.17 Å and 4 Mo (2 at 3.21 and 2 at 3.22 Å)", "Fe": "10 Ta (8 at 2.70 to 2.77 and 2 at 3.19 Å) and 2 Mo at 3.16 and 3.17 Å"}, "shortest_distances_of_other_pairs_Å": {"Fe–Fe": 3.24}, "lowest_mixture_of_other_formulas": [{"formula": "Ta5Mo3", "space_group": "P4/mmm", "share_of_atoms": 0.686, "formation_energy_eV_per_atom": -0.17, "structure_is_from": "OQMD"}, {"formula": "Ta6Fe7", "space_group": "R-3m", "share_of_atoms": 0.186, "formation_energy_eV_per_atom": -0.094, "structure_is_from": "the Materials Project"}, {"formula": "Ta2Mo", "space_group": "I4/mmm", "share_of_atoms": 0.129, "formation_energy_eV_per_atom": -0.158, "structure_is_from": "Alexandria"}], "energy_above_that_mixture_meV_per_atom": 60}, "run_times": {"relaxation_and_ground_state": ["The learned potential PET-OMat, first guess at the structure, which DFT may not use (20 atoms): 15 s on 4 vCPUs (AMD EPYC).", "r²SCAN single point (20 atoms, 32 k-points, spin-polarised): 59 s on 4 vCPUs (Intel Xeon).", "r²SCAN single point, 21 runs: from 8 s (20 atoms, 96 k-points, light settings) to 2.2 min (40 atoms, 48 k-points, spin-polarised, light settings) on 16 vCPUs, summing to 18 min.", "r²SCAN relaxation, 3 runs (spin-polarised): from 45 s (20 atoms, 120 k-points, 5 steps) to 1.9 min (40 atoms, 140 k-points, 4 steps) on 16 vCPUs, summing to 3.4 min.", "r²SCAN single point with band energies (40 atoms, 140 k-points, bands at 117 k-points, spin-polarised): 4.8 min on 16 vCPUs (Intel Xeon).", "r²SCAN single point with density of states (40 atoms, 36 k-points, 288-point k-mesh for the density of states, spin-polarised): 2.6 min on 16 vCPUs (Intel Xeon).", "r²SCAN+SOC single point with density of states (40 atoms, 36 k-points, 288-point k-mesh for the density of states): 7.1 min on 16 vCPUs (Intel Xeon).", "Together these used 9.6 vCPU-hours."]}}